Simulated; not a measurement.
{"material": "amorphous Mg₀.₆Lu₀.₄O₁.₂ on 4H-SiC", "family": "amorphous insulators on GaN and silicon carbide", "design": {"channel": "4H-SiC", "host": "Mg", "guest": "Lu", "share": 0.4, "nitrogen": 0}, "what": "one cell of amorphous Mg₀.₆Lu₀.₄O₁.₂", "formula": "Lu20Mg30O60", "method": "Quenched from the melt with the learned potential PET-MAD, which also gave the vibrations, and relaxed with its cell in r²SCAN (our DFT code). The gap with vibrations is from one snapshot, so its difference from the gap at rest is noisy. A gap is at Γ. It passes over one filled level for every 20 anions, and up to as many empty ones that are spread over fewer than ten atoms. The optical permittivity is from r²SCAN in VASP.", "check_against_measurements": {"summary": "Barriers for holes were compared with 18 photoemission values from three groups, mostly of simple oxides on GaN. A change of insulator within one group's values was 0.63 eV off, against 1.03 eV for predicting no change, but among the metal oxides alone it was hardly better than predicting no change. Barriers for electrons failed the same check (1.6 eV off, no better than no change), and oxynitrides, the interface's own dipole and the other properties are unchecked.", "properties": {"barrier for holes": {"bar": "missed, with an error in a change of 0.63 eV, where 0.5 was allowed and predicting no change gives 1.03", "least_change_taken_as_resolved": "0.65 eV"}}, "failed": {"barrier for electrons": "an error in a change of 1.63 eV, against a bar of 0.50 and 1.60 for predicting no change"}}, "known_limit": "Against 12 measured cases on GaN and SiC, ten of this method's conduction edges were within about 0.8 eV, as often high as low. MgO's was about 3 eV too low, and that of an oxide of Al and Ti 1.5 eV too high. So a change in the barrier for electrons between insulators was no better than predicting none.", "caveats": ["By our own rule, a cell is partly crystallised if its cations' strongest Bragg peak is over half a perfect crystal's. Glassy ones have 0.15 to 0.4 of it, and some lie between.", "The hybrid's gaps of these glasses can miss those of real films by about 2 eV either way. Silica's is 9.9 eV against a measured 8.9 (Afanas'ev and Stesmans, 2000), and MgO's barriers on GaN are 2.3 eV for holes and 0.1 for electrons, against a measured 1.2 and 2.8 (Supardan and colleagues, 2019)."], "quench_ps": 14.1, "partly_crystallised": false, "density_g_cm3": 5.926, "optical_permittivity_zz": 3.199, "gap_ev": {"r2scan": 3.379, "hse06": 4.536, "dielectric_dependent_pbe0": 5.85, "dielectric_dependent_pbe0_with_vibrations": 5.541}, "cations": {"Lu": {"anions_around": 5.85, "median_bond_angstrom": 2.215}, "Mg": {"anions_around": 4.433, "median_bond_angstrom": 2.014}}, "largest_force_left_ev_angstrom": 0.044, "structure_from_learned_potential": {"lattice_angstrom": [[11.263, 0.0, 0.0], [0.0, 11.263, 0.0], [0.0, 0.0, 11.263]], "sites_fractional": [["O", 0.5147, 0.0611, 0.867], ["Mg", 0.253, 0.3424, 0.8584], ["O", 0.0983, 0.8013, 0.8862], ["O", 0.5207, 0.5301, 0.4371], ["O", 0.2044, 0.6839, 0.6505], ["Mg", 0.1384, 0.1611, 0.7954], ["Mg", 0.651, 0.4191, 0.3605], ["Mg", 0.3406, 0.0401, 0.8848], ["Mg", 0.6297, 0.6565, 0.8239], ["O", 0.5674, 0.8045, 0.8923], ["Lu", 0.252, 0.8245, 0.3338], ["O", 0.4979, 0.679, 0.1576], ["O", 0.7509, 0.4771, 0.4928], ["O", 0.8691, 0.7067, 0.513], ["O", 0.4831, 0.0732, 0.6233], ["Mg", 0.3715, 0.7385, 0.6349], ["Lu", 0.9687, 0.3478, 0.8181], ["O", 0.8188, 0.1756, 0.0648], ["Mg", 0.7845, 0.8848, 0.2545], ["O", 0.3371, 0.6512, 0.9517], ["Lu", 0.1786, 0.6445, 0.8394], ["Lu", 0.1695, 0.3278, 0.1272], ["Lu", 0.0544, 0.7482, 0.5305], ["O", 0.7615, 0.6795, 0.9597], ["O", 0.5293, 0.6854, 0.6733], ["O", 0.1572, 0.0336, 0.917], ["Mg", 0.8734, 0.5414, 0.6007], ["Lu", 0.3069, 0.9916, 0.5796], ["O", 0.4357, 0.8967, 0.2725], ["O", 0.0354, 0.5419, 0.5148], ["Mg", 0.0204, 0.0334, 0.539], ["Lu", 0.9885, 0.1097, 0.016], ["O", 0.3597, 0.8848, 0.7519], ["O", 0.3189, 0.1953, 0.8013], ["O", 0.2983, 0.1998, 0.1839], ["Mg", 0.0271, 0.0043, 0.2629], ["O", 0.243, 0.4054, 0.4748], ["Lu", 0.8024, 0.813, 0.6499], ["O", 0.6867, 0.2122, 0.8113], ["O", 0.1494, 0.0585, 0.6609], ["Lu", 0.1708, 0.4836, 0.6304], ["O", 0.078, 0.1666, 0.4334], ["O", 0.9578, 0.1479, 0.829], ["O", 0.0808, 0.7186, 0.3483], ["Mg", 0.0833, 0.9329, 0.7764], ["Lu", 0.5598, 0.9286, 0.7325], ["Lu", 0.6496, 0.1298, 0.9882], ["Lu", 0.784, 0.3662, 0.1169], ["O", 0.8805, 0.9996, 0.3558], ["O", 0.9726, 0.8914, 0.645], ["O", 0.8221, 0.3993, 0.7095], ["Mg", 0.0132, 0.7473, 0.1912], ["O", 0.366, 0.9245, 0.0265], ["Lu", 0.6941, 0.6728, 0.1334], ["Mg", 0.3733, 0.0367, 0.1728], ["O", 0.3483, 0.3851, 0.9944], ["O", 0.1813, 0.7232, 0.1411], ["Mg", 0.7889, 0.6453, 0.3735], ["Mg", 0.3257, 0.6182, 0.1334], ["O", 0.5723, 0.3133, 0.5896], ["O", 0.4019, 0.8348, 0.4916], ["Mg", 0.7533, 0.3013, 0.5868], ["Mg", 0.2166, 0.1349, 0.3247], ["Mg", 0.8715, 0.5867, 0.8654], ["Lu", 0.49, 0.6942, 0.3518], ["O", 0.3203, 0.1475, 0.4655], ["O", 0.6076, 0.0793, 0.3991], ["O", 0.7753, 0.6384, 0.7239], ["O", 0.2928, 0.4523, 0.2155], ["O", 0.5739, 0.487, 0.816], ["Mg", 0.6285, 0.1776, 0.2681], ["O", 0.6707, 0.9143, 0.5683], ["Lu", 0.1417, 0.5325, 0.3484], ["Mg", 0.7567, 0.0403, 0.4751], ["O", 0.0327, 0.4062, 0.2493], ["O", 0.8517, 0.7232, 0.2262], ["Mg", 0.7275, 0.8505, 0.9453], ["O", 0.1068, 0.2896, 0.9519], ["O", 0.7645, 0.2823, 0.2987], ["O", 0.6835, 0.888, 0.1073], ["Mg", 0.5108, 0.8569, 0.1203], ["Mg", 0.493, 0.1907, 0.4752], ["O", 0.6224, 0.3238, 0.0316], ["O", 0.7531, 0.9462, 0.8048], ["Lu", 0.9502, 0.2553, 0.3293], ["O", 0.5104, 0.3121, 0.322], ["Mg", 0.4188, 0.5079, 0.8913], ["O", 0.9925, 0.9236, 0.1129], ["O", 0.7158, 0.5144, 0.2284], ["O", 0.2026, 0.9809, 0.2319], ["O", 0.0471, 0.1717, 0.1909], ["O", 0.5269, 0.1267, 0.1347], ["Mg", 0.5502, 0.9194, 0.4249], ["Lu", 0.5017, 0.212, 0.7442], ["Mg", 0.3838, 0.4381, 0.374], ["Lu", 0.1703, 0.8856, 0.0433], ["O", 0.1225, 0.3119, 0.6969], ["Lu", 0.4486, 0.3104, 0.1339], ["O", 0.1554, 0.912, 0.4732], ["Mg", 0.1907, 0.2386, 0.5473], ["O", 0.2944, 0.4873, 0.7739], ["O", 0.84, 0.1484, 0.5779], ["Mg", 0.8141, 0.1027, 0.7472], ["Mg", 0.4013, 0.8013, 0.9041], ["Lu", 0.5961, 0.5149, 0.6131], ["O", 0.6589, 0.7804, 0.3454], ["O", 0.0284, 0.537, 0.7947], ["Mg", 0.7033, 0.3798, 0.8585], ["O", 0.3103, 0.6373, 0.3467], ["O", 0.8487, 0.4312, 0.9505]]}, "structure_after_r2scan": {"lattice_angstrom": [[11.13, -0.003, 0.188], [-0.003, 11.488, 0.119], [0.188, 0.119, 11.376]], "sites_fractional": [["O", 0.5113, 0.0633, 0.8642], ["Mg", 0.2486, 0.337, 0.8639], ["O", 0.1029, 0.7998, 0.8949], ["O", 0.5112, 0.4947, 0.4391], ["O", 0.2044, 0.6852, 0.6664], ["Mg", 0.1339, 0.1631, 0.7897], ["Mg", 0.6546, 0.4211, 0.3446], ["Mg", 0.3341, 0.0303, 0.8785], ["Mg", 0.6032, 0.6444, 0.7828], ["O", 0.5592, 0.7882, 0.8544], ["Lu", 0.2577, 0.8369, 0.3335], ["O", 0.5036, 0.7167, 0.1213], ["O", 0.7436, 0.5319, 0.4594], ["O", 0.8765, 0.7276, 0.5213], ["O", 0.4854, 0.0768, 0.6191], ["Mg", 0.3656, 0.7528, 0.6609], ["Lu", 0.9616, 0.3547, 0.8058], ["O", 0.8112, 0.1657, 0.0627], ["Mg", 0.8251, 0.9073, 0.1943], ["O", 0.3393, 0.6398, 0.962], ["Lu", 0.1774, 0.6409, 0.8549], ["Lu", 0.1812, 0.3361, 0.1268], ["Lu", 0.0635, 0.7535, 0.5414], ["O", 0.7657, 0.6803, 0.9757], ["O", 0.5094, 0.6512, 0.6303], ["O", 0.1481, 0.0346, 0.912], ["Mg", 0.8697, 0.5519, 0.5819], ["Lu", 0.3066, 0.9997, 0.578], ["O", 0.4275, 0.934, 0.2901], ["O", 0.0427, 0.5516, 0.524], ["Mg", 0.0204, 0.0347, 0.5443], ["Lu", 0.9932, 0.1268, 0.0133], ["O", 0.3484, 0.904, 0.7458], ["O", 0.3141, 0.1942, 0.801], ["O", 0.3016, 0.2042, 0.1863], ["Mg", 0.0252, 0.0275, 0.2616], ["O", 0.2427, 0.4086, 0.4781], ["Lu", 0.8059, 0.8159, 0.6661], ["O", 0.6945, 0.2048, 0.7869], ["O", 0.1472, 0.0676, 0.6566], ["Lu", 0.1762, 0.4883, 0.6374], ["O", 0.0756, 0.1678, 0.4263], ["O", 0.9538, 0.1629, 0.8298], ["O", 0.0912, 0.7199, 0.361], ["Mg", 0.1022, 0.9256, 0.778], ["Lu", 0.5551, 0.9383, 0.7326], ["Lu", 0.6484, 0.1048, 0.9882], ["Lu", 0.7716, 0.3495, 0.0942], ["O", 0.8761, 0.9847, 0.3413], ["O", 0.9798, 0.8914, 0.6607], ["O", 0.8172, 0.3998, 0.6752], ["Mg", 0.0166, 0.7375, 0.2134], ["O", 0.3542, 0.9314, 0.0254], ["Lu", 0.6872, 0.6564, 0.1417], ["Mg", 0.3735, 0.0402, 0.1609], ["O", 0.3436, 0.3723, 0.9998], ["O", 0.1835, 0.7315, 0.1472], ["Mg", 0.7794, 0.698, 0.3907], ["Mg", 0.3389, 0.6272, 0.1524], ["O", 0.5834, 0.2985, 0.5822], ["O", 0.3988, 0.8372, 0.5074], ["Mg", 0.7509, 0.2541, 0.6204], ["Mg", 0.2279, 0.1323, 0.3292], ["Mg", 0.8602, 0.588, 0.8677], ["Lu", 0.4835, 0.6752, 0.4346], ["O", 0.324, 0.16, 0.4668], ["O", 0.6196, 0.0735, 0.401], ["O", 0.7714, 0.6394, 0.7254], ["O", 0.3101, 0.4553, 0.2217], ["O", 0.5642, 0.4755, 0.8012], ["Mg", 0.6442, 0.1696, 0.267], ["O", 0.6688, 0.8995, 0.5713], ["Lu", 0.1602, 0.5401, 0.3564], ["Mg", 0.765, 0.0203, 0.47], ["O", 0.054, 0.4259, 0.2541], ["O", 0.8439, 0.7304, 0.2278], ["Mg", 0.7071, 0.8342, 0.9407], ["O", 0.0977, 0.2962, 0.9554], ["O", 0.7761, 0.2909, 0.2881], ["O", 0.684, 0.9167, 0.0898], ["Mg", 0.5484, 0.8619, 0.1957], ["Mg", 0.5034, 0.1851, 0.4708], ["O", 0.6157, 0.3031, 0.0042], ["O", 0.7455, 0.9439, 0.8125], ["Lu", 0.9612, 0.2816, 0.3272], ["O", 0.5209, 0.2954, 0.3178], ["Mg", 0.4132, 0.4979, 0.898], ["O", 0.9839, 0.9439, 0.1145], ["O", 0.6656, 0.482, 0.1805], ["O", 0.196, 0.9887, 0.2322], ["O", 0.0393, 0.1932, 0.1863], ["O", 0.5338, 0.1254, 0.1374], ["Mg", 0.5436, 0.9225, 0.4323], ["Lu", 0.4973, 0.2087, 0.7422], ["Mg", 0.3874, 0.4016, 0.3727], ["Lu", 0.1624, 0.8895, 0.0456], ["O", 0.12, 0.3161, 0.6936], ["Lu", 0.4612, 0.3066, 0.1324], ["O", 0.1598, 0.916, 0.4785], ["Mg", 0.1851, 0.2426, 0.5444], ["O", 0.2867, 0.4842, 0.7865], ["O", 0.8488, 0.1151, 0.5829], ["Mg", 0.828, 0.0838, 0.7553], ["Mg", 0.432, 0.783, 0.9761], ["Lu", 0.608, 0.484, 0.5982], ["O", 0.6217, 0.7722, 0.3385], ["O", 0.0251, 0.5377, 0.8053], ["Mg", 0.6895, 0.3681, 0.8501], ["O", 0.3283, 0.6562, 0.3383], ["O", 0.8313, 0.4263, 0.932]]}, "run_times": ["r²SCAN and HSE06 on the channel's crystal in our DFT code (8 atoms): 8 s on 16 vCPUs (Intel Xeon).", "melt, quench and vibrations of the glass with PET-MAD, 6 runs (110 atoms): 1,781 to 2,614 s each on 4 vCPUs (AMD EPYC).", "r²SCAN relaxation of the glass in our DFT code, 6 runs (110 atoms): 195 to 637 s each on 16 vCPUs (Intel Xeon).", "levels of the glass in our DFT code, once with HSE06 and twice with dielectric-dependent PBE0, 6 runs (110 atoms): 426 to 888 s each on 16 vCPUs (AMD EPYC, Intel Xeon).", "melt and quench of the insulator on the channel with PET-MAD, 10 runs (290 atoms): 672 to 1,357 s each on 16 vCPUs (AMD EPYC, Intel Xeon).", "r²SCAN relaxation of the stack in our DFT code, 10 runs (386 atoms): 282 to 606 s each on 16 vCPUs (Intel Xeon)."]}